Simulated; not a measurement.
{"subject": "AlSb with Sn on 6.25% of the Al sites (1.1×10²¹ cm⁻³)", "series": ["Dopants on 6.25% of the Al sites of AlSb (1.1×10²¹ cm⁻³)", "Sn on Al in AlSb"], "host": {"name": "AlSb", "space_group": "F-43m", "conventional_vectors_ang": {"a": [6.158, 0.0, 0.0], "b": [0.0, 0.0, 6.158], "c": [0.0, -6.158, 0.0]}, "about": "Its lattice was relaxed beforehand in our DFT code, with r²SCAN+rVV10.", "conduction_edge_at": "0.88 of the way from Γ to X", "valence_edge_at": "Γ"}, "cell": {"about": "One neutral dopant in a periodic cell with the undoped lattice, so the dopants form an ordered array, all of them substitutional, with no pairs, clusters or compensating defects. It doesn't show whether so much can be dissolved, or how much of it would be active in a real sample. In particular, one neutral dopant can't form a negative DX centre by taking another's electron.", "formula": "Al15Sb16Sn", "nearest_dopants_apart_ang": 10.7, "vectors_ang": [[-6.158, 6.158, 6.158], [6.158, -6.158, 6.158], [6.158, 6.158, -6.158]]}, "structure": {"method": "r²SCAN in VASP 6.6.1 (our patched build), on a k-mesh of 3×3×3, through Γ, with our own optimiser. PBEsol first relaxed 6 starts with no symmetry in a cell of 64 atoms: the dopant on its site, with its neighbours moved out or in, with a bond broken in either of two ways, and shaken. r²SCAN then relaxed the lowest few there, each with the symmetry that it nearly had, and the best once more with no symmetry and a bond stretched. The lowest, and up to three others that might be lower at this concentration, were then relaxed in this cell. A form with less symmetry is taken only if it's lower by about 0.03 eV. In r²SCAN, a dopant whose valence differs from the replaced atom's began with a moment, and unless one is given lost it, or was lower without it. A hybrid's own relaxation, which wasn't run, might trap a carrier that this leaves free.", "site": "Al site, beside 4 Sb", "point_group": "-43m", "keeps_the_site's_symmetry": true, "dopant's_move_ang": 0.0, "bonds_ang": ["Sb 2.862", "Sb 2.862", "Sb 2.862", "Sb 2.862"], "the_replaced_atom's_bonds_ang": ["Sb 2.667", "Sb 2.667", "Sb 2.667", "Sb 2.667"], "atoms_near_the_dopant_ang": ["Sn 0.000 0.000 0.000", "Sb 1.652 -1.652 -1.652", "Sb -1.652 -1.652 1.652", "Sb -1.652 1.652 -1.652", "Sb 1.652 1.652 1.652"]}, "lattice_strain": {"method": "r²SCAN in VASP 6.6.1 (our patched build): the doped cell's stress, less the undoped cell's and corrected for the plane waves' cutoff and the forces left on its atoms, over the host's stiffness. This is the strain that would free the cell, to first order, averaged over the dopant's orientations. It includes the free carriers' own effect. The bands below are at the undoped lattice, and the gap's further change is the undoped host's under this strain, in r²SCAN.", "known_error": "Against measured lattices, for 17 dopants in Si, Ge, diamond, GaAs, GaSb and two oxides, the median error in the strain over the dopants' density was 0.25 Å³, or 9%, with every sign right, which passed our check. In those oxides, Nb's in SrTiO₃ was 1% too large, and Sn's in In₂O₃ 37% too small. It has no layered host.", "mean_linear_strain_percent": 0.494, "linear_strain_over_the_dopants'_density_ang3": 4.62, "gap's_further_change_eV": 0.02}, "bands": {"method": "Each method is a self-consistent run in VASP 6.6.1 (our patched build) on the structure above, with a Gaussian smearing of 0.08 eV and no spin–orbit coupling. Our own script unfolds its orbitals by projecting them on the host's Bloch states. A doped cell's band edge is where most of the weight of the host's edge state has gone, so the dopant's own states may lie in the gap beyond it. Where the dopant splits degenerate states, an edge or valley is the mean of those that fold onto one k-point of the cell. Changes are from the same cell with no dopant, and an edge's own shift is against the mean potential at the cores of the host's atoms beyond the dopant's neighbours. A share on an atom is that of the weight within all the atoms' spheres. Carriers count as free where over half of their orbital (or 35%, if that gives a whole number of them) lies on the host's few states nearest the edge, or nearly all on its nearest dozen, and the edge itself holds some. Two filled orbitals that share one such state evenly count as one. The plane waves reach 330 eV, with the PAW files Al_GW, Sb_GW and Sn_d. Levels are from the doped cell's valence edge, and their ranges are over the k-points that were run. The dopant's own are the states with over a quarter of their weight on it, within the energies that were looked at. For these levels, an edge that isn't well defined is taken as the undoped cell's, aligned by the potential at the cores, or, in a cell with no free carriers or partly filled band, as its lowest empty level, if that is higher.", "known_error": "Which of a dopant's carriers are bound, and its own levels, weren't checked against measurements, and one dopant in a cell can't be a mixture of charge states. Mo on 6.25% of In₂O₃'s In sites has no free electrons here in HSE06, though measured Mo-doped films have 2 to 5×10²⁰ cm⁻³. In our tests on F in ZnO and Al in Si, a cutoff of 620 eV with finer grids moved the meta-GGAs' change of gap, Fermi level and mass by at most 1%. For Al in 54 atoms of Si, a finer k-mesh moved HSE06's by 3%, 1% and under 1%. The array's shape matters. For 147 dopants in two shapes of cell, scaled to one concentration, r²SCAN's change of gap differed by a median of 0.012 eV (28% of it), and for one in ten by over 0.04 eV, or more than its own size.", "HSE06, a screened hybrid": {"k_mesh": "2×2×2, shifted off Γ", "spin": "It was started with a moment, and the array's moments are all parallel. An edge's level is the two spins' mean.", "outcome": "The dopant mixes so strongly with the host's conduction band that its electrons are neither clearly free nor clearly bound, so they are given no number, Fermi level or mass.", "moment_bohr_magnetons": {"in_the_dopant's_sphere": 0.1, "in_its_neighbours'": 0.24}, "undoped_gap_eV": 1.738, "conduction_edge": {"note": "It isn't well defined, since the dopant spreads its weight over levels that lie well apart.", "split_in_the_minority_spin_between": [{"shift_eV": -0.207, "weight_percent": 52}, {"shift_eV": 0.081, "weight_percent": 45}]}, "valence_edge": {"shift_eV": -0.042, "weight_kept_percent": 98, "on_the_dopant_percent": 1.8, "minority_spin_over_majority_eV": 0.017}, "gap_between_the_cell's_filled_and_empty_bands_at_the_k_points_run_eV": -0.251, "next_valleys": [{"band": "conduction", "at": "L", "from_the_edge_when_undoped_eV": 0.191, "change_eV": null}, {"band": "conduction", "at": "Γ", "from_the_edge_when_undoped_eV": 0.524, "change_eV": null}], "impurity_bands_in_the_gap": [{"spin": "majority", "range_at_its_few_k_points_eV": [1.06, 1.59], "on_the_dopant_percent": 21, "on_its_neighbours_percent": 44, "can_hold_electrons": 1}, {"spin": "minority", "range_at_its_few_k_points_eV": [1.34, 1.86], "on_the_dopant_percent": 17, "on_its_neighbours_percent": 35, "can_hold_electrons": 1}], "energies_looked_at_eV": [-1.1, 3.7], "notes": ["The cell's own gap is negative, as its filled and empty bands overlap.", "Its k-mesh is too coarse to give a wide band's mean level or filling, and may part one such band into several entries."]}, "r²SCAN, a meta-GGA": {"k_mesh": "6×6×6, shifted off Γ", "spin": "It was started with a moment, and lost it.", "outcome": "The dopant mixes so strongly with the host's conduction band that its electrons are neither clearly free nor clearly bound, so they are given no number, Fermi level or mass.", "undoped_gap_eV": 1.469, "conduction_edge": {"note": "It isn't well defined, since the dopant spreads its weight over levels that lie well apart.", "split_between": [{"shift_eV": -0.28, "weight_percent": 39}, {"shift_eV": 0.043, "weight_percent": 57}]}, "valence_edge": {"shift_eV": -0.043, "weight_kept_percent": 98, "on_the_dopant_percent": 1.7}, "next_valleys": [{"band": "conduction", "at": "L", "from_the_edge_when_undoped_eV": 0.229, "change_eV": null}, {"band": "conduction", "at": "Γ", "from_the_edge_when_undoped_eV": 0.626, "change_eV": null}], "impurity_bands_in_the_gap": [{"mean_eV": 1.41, "range_eV": [1.01, 1.55], "filled_percent": 51, "on_the_dopant_percent": 21, "on_its_neighbours_percent": 47, "can_hold_electrons": 2}], "energies_looked_at_eV": [-1.1, 3.3], "notes": ["It may also have a state with a moment, as another method does. Their energies weren't compared."]}, "TASK, a meta-GGA made for band gaps": {"k_mesh": "6×6×6, shifted off Γ", "spin": "It was started with a moment, and the array's moments are all parallel. An edge's level is the two spins' mean.", "outcome": "It gives no free carriers to the host's bands. The Fermi level lies in a partly filled band of the dopant's own making.", "moment_bohr_magnetons": {"cell": 0.8, "in_the_dopant's_sphere": 0.09, "in_its_neighbours'": 0.33}, "undoped_gap_eV": 2.083, "conduction_edge": {"note": "It isn't well defined, since the dopant spreads its weight over levels that lie well apart.", "split_in_the_minority_spin_between": [{"shift_eV": -0.389, "weight_percent": 26}, {"shift_eV": 0.032, "weight_percent": 70}]}, "valence_edge": {"shift_eV": -0.032, "weight_kept_percent": 98, "on_the_dopant_percent": 1.8, "minority_spin_over_majority_eV": 0.026}, "next_valleys": [{"band": "conduction", "at": "L", "from_the_edge_when_undoped_eV": 0.373, "change_eV": null}, {"band": "conduction", "at": "Γ", "from_the_edge_when_undoped_eV": 0.956, "change_eV": null}], "impurity_bands_in_the_gap": [{"spin": "majority", "mean_eV": 1.61, "range_eV": [1.25, 1.73], "filled_percent": 90, "on_the_dopant_percent": 21, "on_its_neighbours_percent": 54, "can_hold_electrons": 1}, {"spin": "minority", "mean_eV": 1.87, "range_eV": [1.5, 1.99], "filled_percent": 10, "on_the_dopant_percent": 21, "on_its_neighbours_percent": 52, "can_hold_electrons": 1}], "energies_looked_at_eV": [-1.2, 3.8]}, "LAK, a meta-GGA made for gaps and bonding": {"k_mesh": "6×6×6, shifted off Γ", "spin": "It was started with a moment, and the array's moments are all parallel. An edge's level is the two spins' mean.", "outcome": "The dopant mixes so strongly with the host's conduction band that its electrons are neither clearly free nor clearly bound, so they are given no number, Fermi level or mass.", "moment_bohr_magnetons": {"cell": 0.76, "in_the_dopant's_sphere": 0.08, "in_its_neighbours'": 0.27}, "undoped_gap_eV": 1.645, "conduction_edge": {"note": "It isn't well defined, since the dopant spreads its weight over levels that lie well apart.", "split_in_the_minority_spin_between": [{"shift_eV": -0.181, "weight_percent": 56}, {"shift_eV": 0.098, "weight_percent": 42}]}, "valence_edge": {"shift_eV": -0.037, "weight_kept_percent": 98, "on_the_dopant_percent": 2.0, "minority_spin_over_majority_eV": 0.016}, "next_valleys": [{"band": "conduction", "at": "L", "from_the_edge_when_undoped_eV": 0.216, "change_eV": null}, {"band": "conduction", "at": "Γ", "from_the_edge_when_undoped_eV": 0.706, "change_eV": null}], "impurity_bands_in_the_gap": [{"spin": "majority", "mean_eV": 1.45, "range_eV": [1.05, 1.58], "filled_percent": 88, "on_the_dopant_percent": 21, "on_its_neighbours_percent": 49, "can_hold_electrons": 1}], "energies_looked_at_eV": [-1.1, 3.3]}}, "run_times": ["PBEsol relaxation of a doped cell in VASP, 6 runs (64 atoms): 174 to 440 s each on 8 vCPUs (AMD EPYC, Intel Xeon).", "r²SCAN relaxation of a doped cell in VASP (64 atoms): 447 s on 16 vCPUs (Intel Xeon).", "r²SCAN relaxation of a doped cell in VASP (64 atoms): 1,738 s on 32 vCPUs (Intel Xeon).", "r²SCAN relaxation of a doped cell in VASP, 2 runs (32 atoms): 223 to 346 s each on 8 vCPUs (AMD EPYC).", "r²SCAN bands of the doped cell in VASP, 2 runs (32 atoms): 397 to 837 s each on 16 vCPUs (AMD EPYC).", "r²SCAN stress of the doped cell in VASP (32 atoms): 701 s on 16 vCPUs (AMD EPYC).", "r²SCAN stress of the undoped cell in VASP (32 atoms): 611 s on 8 vCPUs (AMD EPYC).", "r²SCAN bands of the undoped cell in VASP (32 atoms): 301 s on 16 vCPUs (AMD EPYC).", "r²SCAN bands of the undoped cell with carriers in a uniform background in VASP (32 atoms): 332 s on 16 vCPUs (Intel Xeon).", "TASK bands of the doped cell in VASP (32 atoms): 594 s on 16 vCPUs (AMD EPYC).", "TASK bands of the undoped cell in VASP (32 atoms): 482 s on 16 vCPUs (Intel Xeon).", "LAK bands of the doped cell in VASP (32 atoms): 643 s on 16 vCPUs (AMD EPYC).", "LAK bands of the undoped cell in VASP (32 atoms): 456 s on 16 vCPUs (AMD EPYC).", "LAK bands of the undoped cell with carriers in a uniform background in VASP (32 atoms): 324 s on 16 vCPUs (Intel Xeon).", "HSE06 bands of the doped cell in VASP (32 atoms): 1,092 s on 32 vCPUs (AMD EPYC).", "HSE06 bands of the undoped cell in VASP (32 atoms): 445 s on 32 vCPUs (Intel Xeon).", "HSE06 bands of the undoped cell with carriers in a uniform background in VASP (32 atoms): 551 s on 32 vCPUs (AMD EPYC)."]}